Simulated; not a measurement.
{"formula": "Co9S8", "space_group": "Fm-3m", "property": "surface energy and work function", "of": {"face": "(1 1 1)", "terminations": ["Co, with Co at 0.68 Å and 4 S at 1.36 Å beneath it as cut", "Co, with 4 S at 0.68 Å beneath it as cut"]}, "method": {"name": "r²SCAN on a slab", "program": "dft"}, "notes": ["The cut breaks 12.2 Co–S (2.08 to 2.32 Å) bonds per nm², for the two new faces together.", "The slab's two sides differ, so its energy and stress are their means, and any pair of numbers is in the order of the terminations.", "The slab is bare and stoichiometric. A learned potential (PET-OMat) chose its cut and starting positions, from which r²SCAN relaxed it, with its middle held.", "The remaining notes are on the crystal's structure and ground state.", "r²SCAN puts the magnetic metals Cr, Fe and Co too low in energy beside many of their compounds, so this crystal's energy above the hull may be too high."], "caution": "Some of these results are doubtful; see the notes after them.", "structure": {"cell": {"a": 9.724}, "sites": [["Co", "4a", 0, 0, 0], ["Co", "32f", 0.3738, 0.3738, 0.3738], ["S", "8c", 0.25, 0.25, 0.25], ["S", "24e", 0.2387, 0, 0]], "relaxed_in": "r²SCAN", "starting_structure": "a measured one from the Crystallography Open Database", "slab": {"atoms": 34, "thickness_A": 11.2, "surface_cell": {"a": 6.87, "b": 6.88, "gamma": 120.0}}}, "values": {"mean_surface_energy_J_per_m2": null, "work_function_eV": null}, "ground_state": {"method": "r²SCAN", "program": "dft", "energy_above_hull_meV_per_atom": 50, "magnetic_order": "antiferromagnetic", "kind_of_order_is_decided_in_this_method": false}, "notes_on_the_results": {"notes": ["The slab, or the cell that it's set against, may not have kept the crystal's state of spins and orbitals. So its figures are unreliable, and none is given as a value.", "The remaining notes are on the crystal's structure and ground state.", "Its volume ends 6% smaller than in the measured structure from which it began, which is beyond the usual error.", "An atom of Co has a shortest bond of 2.32 Å, against 2.48 in the starting structure. So it may have ended in a lower spin state than the real crystal's, and then the structure, moments and gap aren't the real one's.", "Learned potentials relaxed some other structures of this formula and put them higher, and DFT didn't calculate them, so one may still be lower.", "The magnetic order is undecided, since the lowest states are too close to rank with confidence. DFT often gives a metal weak moments that the real one lacks, so this one's may not be real."], "on_the_method": {"known_error": "None applies, since it gives no value."}}, "run_times": {"this_property": ["The learned potential PET-OMat, first guess at the structure, which DFT may not use (17 atoms): 8 s on 4 vCPUs (Intel Xeon).", "The learned potential PET-OMat, screening and relaxations of candidate slabs, 4 runs: from 50 s (at most 96 atoms, 1 face) to 4.0 min (at most 96 atoms, 6 faces) on 16 vCPUs (AMD EPYC), summing to 8.4 min.", "r²SCAN relaxation in a fixed cell, 4 runs (spin-polarised, cell with vacuum): from 3.9 min (34 atoms, 36 k-points, 10 steps) to 28 min (68 atoms, 24 k-points, 12 steps) on 16 vCPUs (AMD EPYC), summing to 65 min.", "r²SCAN single point, 8 runs (spin-polarised): from 2.0 min (17 atoms, 896 k-points) to 11 min (34 atoms, 480 k-points) on 16 vCPUs (AMD EPYC), summing to 41 min.", "Together these used 31 vCPU-hours.", "These runs were for 4 cuts of its faces together."]}}